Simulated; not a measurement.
{"material": "amorphous SiO₂/largely crystalline HfO₂ with an oxide layer of 50% P and 50% W", "family": "dipole layers between amorphous silica and largely crystalline hafnia", "design": {"dopant": "W", "codopant": "P", "share": 50}, "added_cations_1e14_per_cm2": {"P": 3.63, "W": 3.63}, "method": "Learned potentials made this structure. NEP89 quenched the two films, and PET-MAD relaxed them, and then, with every mass set to 25 u, melted the middle of the stack at 5000 K, held it at 3200 K for 4.5 ps, cooled it to 1400 K in 9 ps and then to 100 K, and relaxed it. r²SCAN at 500 eV (PAW, Γ point, dipole correction) then relaxed it for up to 12 steps, towards 0.12 eV/Å. Atoms tagged 0 stayed where the potentials put them, and those tagged 2 moved as one body. The undoped stacks' and crystalline oxides' values were calculated beforehand in the DFT code, with the same PAW files. A threshold shift is the vacuum step of a blank, which is the same stack with a layer of HfO₂, less this stack's. In trials with P alone, no chain of bonds joined the silica to the hafnia in 3 of 16 cells. The shift of such a cell is that of two separate faces with the oxide between them, and not of a bonded gate stack.", "check_against_measurements": "This method missed its check: for six elements, differences between mean shifts were 0.32 V off, where 0.25 was allowed and predicting no change gives 0.44. That supports a large change's direction, and not its size. The other quantities are unchecked. No measured shift was compared for P. No measured shift was compared for W.", "limits": "There is no silicon channel, gate metal or fixed charge, and the layer was put at the interface by hand. The potentials have no explicit long-range electrostatics. PET-MAD's energies favour large dipoles more than r²SCAN's do, so it probably exaggerates differences between layers. The slab's free faces can set its gap. The melt's height is fixed by an assumed volume for each oxide, which the added thickness mostly repeats.", "note": "This is one small glass. Its step scatters from glass to glass by 0.6 to 1.2 V, depending on the layer, so only the mean of many is a prediction. A state's shares are as the DFT code divides it among the atoms, and another division would give other shares.", "zero_of_the_shifts": "The blank only adds HfO₂ to HfO₂, which should shift nothing, yet its vacuum step lies 0.26 ± 0.05 V from that of the stack with no layer, for an unknown cause. So the zero of these shifts is unsure by about that much, and those from the blank were mostly more negative than the measured ones.", "threshold_shift_of_all_cells_V": {"mean": -0.335, "standard_error": 0.097, "cells": 124, "mean_from_the_stack_with_no_layer": -0.058}, "r2SCAN": {"vacuum_step_hafnia_less_silica_eV": -0.041, "slab_gap_eV": 1.95, "highest_filled_state_shares": {"O": 0.94, "Si": 0.01, "Hf": 0.0, "W": 0.01, "P": 0.04}, "lowest_empty_state_shares": {"O": 0.34, "Si": 0.03, "Hf": 0.0, "W": 0.63, "P": 0.01}, "threshold_shift_V": -1.736, "largest_force_left_eV_per_angstrom": 0.102, "dopants": {"P": {"effective_coordination_number": 3.95, "oxygen_bond_angstrom": 1.538, "share_of_its_oxygens_on_Si": 0.38, "share_of_its_oxygens_on_Hf": 0.44}, "W": {"effective_coordination_number": 4.29, "oxygen_bond_angstrom": 1.821, "share_of_its_oxygens_on_Si": 0.22, "share_of_its_oxygens_on_Hf": 0.56}}, "Si_O_Si_bridges": 41, "oxygens_on_one_Si": 14, "O_O_bonds": 0}, "structure_from_the_learned_potentials": {"cell_angstrom": [10.5, 10.5, 31.0], "elements": "O O Si O Si Si Si O O O O Si O O O O O O O Si O Si O Si O Si Si O O Si O Si O O O O O Si O O Si O Si Si O O Si O O O O Si Si O O O Si O Si O O O O O O O O Si O Si Si O O O O O Hf O O Hf Hf Hf O O Hf O O O O O Hf O O Hf Hf Hf Hf O O O O O Hf O Hf O O O Hf O O O O O O O Hf Hf Hf Hf Hf O Hf Hf O O O O O O Hf O O Hf O O O Hf O O Hf O O O O O O W W O P O O O P O O O O O P W O W O O O O O O O P O O", "tags": "101011100100100101101010100100100100001110111010000001001110011101100010112121111111211222211212121111211221211222221111112121111111211112211111111111111111111111111111111111", "positions_angstrom": [[9.211, 0.305, 12.446], [4.858, 1.587, 7.692], [4.859, 6.656, 9.59], [4.294, 5.002, 6.77], [0.232, 0.539, 12.903], [4.552, 5.101, 14.128], [2.687, 9.644, 13.123], [9.667, 4.363, 6.175], [8.791, 8.791, 8.318], [1.072, 1.622, 11.968], [9.619, 6.216, 7.838], [8.195, 3.984, 6.795], [3.119, 5.554, 13.559], [8.882, 0.385, 5.223], [7.023, 5.058, 6.439], [9.886, 5.1, 10.472], [2.601, 3.229, 5.959], [3.185, 1.288, 10.034], [8.856, 2.734, 10.823], [2.325, 1.642, 6.06], [9.829, 6.975, 17.039], [7.65, 1.052, 6.069], [1.096, 9.686, 12.738], [9.894, 7.629, 8.574], [7.108, 6.627, 12.208], [5.708, 5.776, 7.027], [1.197, 8.036, 6.299], [1.301, 6.335, 11.991], [0.794, 8.129, 7.896], [0.125, 5.529, 6.744], [5.795, 8.712, 13.139], [8.999, 10.402, 8.324], [2.305, 1.253, 7.663], [5.398, 7.711, 10.646], [0.942, 1.291, 5.317], [7.701, 0.554, 7.621], [5.988, 5.991, 8.615], [3.509, 1.893, 8.569], [7.636, 8.985, 11.204], [9.474, 7.021, 12.53], [2.72, 8.355, 15.625], [0.524, 9.231, 5.446], [6.446, 8.068, 11.845], [2.642, 1.627, 11.521], [2.049, 8.448, 17.099], [8.339, 3.732, 8.392], [2.257, 6.864, 13.195], [3.242, 3.494, 8.579], [4.696, 9.592, 7.135], [5.389, 7.23, 6.365], [7.774, 2.646, 6.016], [4.857, 0.524, 6.434], [4.173, 8.086, 7.043], [7.275, 4.499, 10.682], [3.883, 7.493, 8.537], [3.593, 0.827, 5.45], [8.69, 4.141, 9.958], [3.105, 8.15, 12.606], [10.345, 6.452, 11.297], [1.544, 5.079, 7.404], [6.196, 0.616, 5.536], [6.976, 0.955, 11.094], [4.214, 7.888, 15.982], [10.239, 7.565, 10.14], [0.556, 6.672, 5.678], [9.183, 0.258, 9.872], [2.838, 9.732, 14.734], [10.387, 0.167, 5.803], [2.803, 8.039, 6.182], [2.924, 4.26, 7.174], [8.274, 10.449, 11.174], [10.269, 0.291, 7.414], [4.972, 2.819, 22.533], [8.439, 1.056, 22.948], [6.07, 4.561, 23.953], [3.118, 1.152, 21.122], [1.795, 6.307, 24.93], [4.992, 6.286, 22.519], [4.633, 0.366, 17.307], [1.627, 6.335, 21.07], [6.061, 8.057, 15.045], [6.725, 9.465, 19.421], [7.538, 2.882, 21.359], [8.476, 8.145, 22.975], [9.48, 1.059, 24.708], [8.115, 5.101, 18.975], [0.463, 0.924, 21.477], [6.068, 1.061, 23.96], [8.266, 2.808, 25.054], [3.124, 8.059, 24.891], [6.958, 6.313, 23.335], [5.582, 0.53, 19.854], [6.046, 10.115, 15.373], [1.795, 9.805, 24.933], [4.051, 8.032, 23.017], [6.958, 2.81, 23.335], [1.603, 2.772, 21.108], [8.264, 6.303, 25.05], [8.512, 7.903, 19.05], [0.634, 8.137, 21.774], [6.53, 1.829, 16.558], [1.417, 7.226, 19.187], [9.482, 4.559, 24.695], [9.147, 1.72, 16.176], [3.839, 0.977, 19.138], [3.12, 1.057, 24.881], [0.043, 2.801, 23.991], [3.157, 7.804, 20.944], [6.958, 9.811, 23.338], [8.444, 4.601, 22.99], [2.5, 6.422, 23.061], [8.263, 9.805, 25.061], [0.042, 6.306, 23.994], [0.042, 9.805, 24.003], [6.067, 8.061, 23.962], [0.755, 4.554, 25.768], [4.032, 4.559, 23.058], [4.065, 1.047, 23.039], [3.394, 7.876, 18.809], [8.593, 4.669, 20.918], [8.057, 2.925, 17.427], [7.178, 2.695, 13.211], [9.48, 8.059, 24.703], [9.204, 7.943, 21.038], [3.122, 4.561, 24.88], [7.062, 10.133, 17.593], [8.42, 1.851, 19.054], [2.557, 9.782, 22.995], [1.134, 1.776, 16.645], [10.065, 3.626, 17.714], [0.176, 8.525, 18.05], [5.052, 9.783, 22.458], [0.754, 1.059, 25.777], [8.984, 1.421, 20.931], [7.592, 6.431, 21.376], [6.856, 7.223, 16.919], [10.116, 6.022, 20.939], [1.794, 2.806, 24.928], [0.754, 8.053, 25.775], [7.873, 9.787, 21.119], [1.586, 9.803, 21.07], [2.721, 4.552, 21.437], [10.097, 3.204, 21.022], [2.465, 2.678, 23.058], [7.967, 7.428, 14.431], [1.398, 4.402, 19.482], [8.181, 4.852, 16.444], [4.369, 4.343, 17.341], [8.23, 6.265, 17.512], [5.278, 8.224, 19.226], [4.346, 4.042, 11.365], [3.02, 3.283, 11.653], [5.586, 6.216, 14.435], [10.388, 10.083, 16.67], [10.472, 0.987, 16.042], [8.453, 4.99, 13.602], [4.001, 5.886, 18.154], [3.358, 0.489, 12.453], [3.837, 2.944, 18.365], [1.773, 7.381, 14.672], [6.049, 0.384, 16.68], [1.273, 3.357, 18.011], [2.27, 4.308, 16.873], [7.101, 2.761, 11.534], [2.714, 9.79, 19.278], [0.256, 0.919, 14.491], [5.27, 2.994, 10.727], [4.429, 4.164, 15.456], [5.041, 4.307, 12.721], [1.693, 1.907, 19.185], [6.072, 4.087, 17.678], [8.237, 6.406, 13.313], [4.18, 5.34, 10.521], [10.395, 9.482, 19.79]]}, "structure_after_r2SCAN": {"cell_angstrom": [10.5, 10.5, 31.0], "elements": "O O Si O Si Si Si O O O O Si O O O O O O O Si O Si O Si O Si Si O O Si O Si O O O O O Si O O Si O Si Si O O Si O O O O Si Si O O O Si O Si O O O O O O O O Si O Si Si O O O O O Hf O O Hf Hf Hf O O Hf O O O O O Hf O O Hf Hf Hf Hf O O O O O Hf O Hf O O O Hf O O O O O O O Hf Hf Hf Hf Hf O Hf Hf O O O O O O Hf O O Hf O O O Hf O O Hf O O O O O O W W O P O O O P O O O O O P W O W O O O O O O O P O O", "tags": "101011100100100101101010100100100100001110111010000001001110011101100010112121111111211222211212121111211221211222221111112121111111211112211111111111111111111111111111111111", "positions_angstrom": [[9.119, 0.457, 12.401], [4.858, 1.587, 7.692], [4.873, 6.688, 9.578], [4.294, 5.002, 6.77], [0.146, 0.742, 12.801], [4.625, 5.297, 14.027], [2.583, 9.849, 13.054], [9.667, 4.363, 6.175], [8.791, 8.791, 8.318], [0.977, 1.809, 11.836], [9.619, 6.216, 7.838], [8.195, 3.984, 6.795], [3.28, 5.832, 13.337], [8.882, 0.385, 5.223], [7.023, 5.058, 6.439], [9.907, 5.106, 10.455], [2.601, 3.229, 5.959], [3.157, 1.352, 10.042], [8.812, 2.787, 10.846], [2.325, 1.642, 6.06], [9.763, 7.232, 16.864], [7.65, 1.052, 6.069], [1.004, 9.89, 12.631], [9.894, 7.629, 8.574], [7.195, 6.766, 12.103], [5.708, 5.776, 7.027], [1.197, 8.036, 6.299], [1.376, 6.43, 11.844], [0.794, 8.129, 7.896], [0.125, 5.529, 6.744], [5.791, 8.846, 13.005], [8.999, 10.402, 8.324], [2.305, 1.253, 7.663], [5.424, 7.775, 10.579], [0.942, 1.291, 5.317], [7.701, 0.554, 7.621], [5.988, 5.991, 8.615], [3.509, 1.893, 8.569], [7.64, 9.096, 11.089], [9.57, 6.987, 12.564], [2.647, 8.492, 15.483], [0.524, 9.231, 5.446], [6.475, 8.176, 11.753], [2.565, 1.791, 11.485], [1.996, 8.603, 16.954], [8.339, 3.732, 8.392], [2.29, 7.054, 13.039], [3.242, 3.494, 8.579], [4.696, 9.592, 7.135], [5.389, 7.23, 6.365], [7.774, 2.646, 6.016], [4.857, 0.524, 6.434], [4.173, 8.086, 7.043], [7.27, 4.581, 10.664], [3.883, 7.493, 8.537], [3.593, 0.827, 5.45], [8.679, 4.174, 9.96], [3.042, 8.399, 12.463], [10.371, 6.463, 11.276], [1.544, 5.079, 7.404], [6.196, 0.616, 5.536], [6.93, 1.061, 11.005], [4.16, 8.019, 15.706], [10.18, 7.584, 10.139], [0.556, 6.672, 5.678], [9.193, 0.339, 9.841], [2.697, 9.905, 14.658], [10.387, 0.167, 5.803], [2.803, 8.039, 6.182], [2.924, 4.26, 7.174], [8.236, 10.568, 11.117], [10.269, 0.291, 7.414], [4.778, 3.174, 22.346], [8.239, 1.405, 22.758], [5.869, 4.919, 23.767], [2.946, 1.478, 20.918], [1.594, 6.665, 24.744], [4.803, 6.642, 22.335], [4.496, 0.646, 17.104], [1.433, 6.674, 20.95], [6.036, 8.264, 14.93], [6.594, 9.758, 19.228], [7.353, 3.232, 21.17], [8.277, 8.505, 22.789], [9.279, 1.416, 24.522], [8.034, 5.412, 18.792], [0.286, 1.264, 21.278], [5.867, 1.418, 23.774], [8.065, 3.166, 24.868], [2.923, 8.417, 24.705], [6.757, 6.671, 23.149], [5.436, 0.807, 19.65], [5.925, 10.341, 15.194], [1.594, 10.162, 24.747], [3.868, 8.392, 22.853], [6.757, 3.168, 23.149], [1.43, 3.108, 20.898], [8.063, 6.661, 24.864], [8.441, 8.209, 18.854], [0.465, 8.491, 21.624], [6.388, 2.099, 16.339], [1.263, 7.519, 19.065], [9.281, 4.917, 24.509], [9.014, 1.927, 16.021], [3.703, 1.259, 18.946], [2.919, 1.415, 24.695], [-0.158, 3.159, 23.805], [2.995, 8.141, 20.802], [6.757, 10.169, 23.152], [8.238, 4.95, 22.812], [2.327, 6.754, 22.893], [8.062, 10.163, 24.874], [-0.159, 6.664, 23.808], [-0.159, 10.162, 23.817], [5.866, 8.418, 23.776], [0.554, 4.912, 25.581], [3.836, 4.918, 22.876], [3.867, 1.406, 22.861], [3.262, 8.151, 18.721], [8.423, 5.008, 20.756], [7.914, 3.206, 17.217], [7.16, 2.711, 13.184], [9.279, 8.417, 24.517], [9.053, 8.283, 20.876], [2.921, 4.918, 24.693], [6.931, 10.43, 17.407], [8.259, 2.185, 18.859], [2.371, 10.14, 22.813], [1.008, 2.05, 16.484], [9.915, 3.94, 17.413], [0.067, 8.786, 17.906], [4.864, 10.14, 22.27], [0.554, 1.417, 25.591], [8.804, 1.767, 20.756], [7.416, 6.778, 21.191], [6.779, 7.57, 16.801], [9.946, 6.354, 20.811], [1.593, 3.164, 24.742], [0.553, 8.411, 25.589], [7.721, 10.129, 20.912], [1.427, 10.155, 20.881], [2.535, 4.899, 21.232], [9.919, 3.54, 20.846], [2.269, 3.029, 22.863], [7.988, 7.606, 14.331], [1.179, 4.689, 19.269], [8.022, 5.171, 16.251], [4.261, 4.625, 17.224], [8.15, 6.557, 17.333], [5.147, 8.514, 19.074], [4.33, 4.136, 11.331], [2.982, 3.428, 11.612], [5.714, 6.356, 14.334], [10.318, 10.327, 16.501], [10.359, 1.236, 15.898], [8.33, 5.087, 13.591], [3.887, 6.17, 18.026], [3.268, 0.719, 12.475], [3.767, 3.244, 18.276], [1.738, 7.504, 14.505], [5.913, 0.653, 16.479], [1.107, 3.651, 17.798], [2.193, 4.559, 16.7], [7.03, 2.841, 11.515], [2.559, 10.082, 19.084], [0.176, 1.184, 14.354], [5.221, 3.081, 10.66], [4.349, 4.393, 15.338], [5.078, 4.372, 12.664], [1.534, 2.222, 18.98], [5.976, 4.381, 17.53], [8.235, 6.513, 13.284], [4.157, 5.427, 10.49], [10.264, 9.791, 19.612]]}, "run_times": ["melt and quench of 2 cells with the learned potential PET-MAD, 64 runs (174 atoms): 2,220 to 6,675 s each on 4 vCPUs (AMD EPYC, Intel Xeon).", "r²SCAN relaxation, 128 runs (174 atoms): 137 to 687 s each on 16 vCPUs (AMD EPYC, Intel Xeon).", "HSE06 single point, 4 runs (174 atoms): 412 to 804 s each on 16 vCPUs (AMD EPYC, Intel Xeon)."]}